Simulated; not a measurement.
{"formula": "AgAuF4", "space_group": "C2/c", "property": "Bader charges", "method": {"name": "r²SCAN+rVV10, with Bader's analysis of the density", "program": "our DFT code", "known_error": "In our tests on over 100 crystals, our DFT code's and VASP's mean charges of an element differed by 0.01 e in the median, and by about 0.3 e at most, in perchlorates, where our DFT code's match a calculation with all the electrons."}, "notes": ["A Bader charge is not an oxidation state: in a salt it's usually smaller, and in an alloy it also counts how the atoms share the space.", "Our own script averages the atoms' charges, and gives any maximum of the density on a bond between two like atoms of a non-metal or metalloid to those atoms.", "The values leave out spin–orbit coupling.", "The remaining notes are on the crystal's structure and ground state.", "r²SCAN+rVV10 puts Cu's and Ag's filled d levels too high, so such a compound's gap is typically 1 to 2 eV too narrow, and can close."], "structure": {"cell": {"a": 9.419, "b": 4.086, "c": 8.497, "beta": 96.52}, "sites": [["Ag", "4e", 0, 0.2358, 0.25], ["Au", "4c", 0.25, 0.25, 0], ["F", "8f", 0.0511, 0.2679, 0.9119], ["F", "8f", 0.2369, 0.3905, 0.6462]], "relaxed_in": "r²SCAN+rVV10", "starting_structure": "a calculated one from the Open Quantum Materials Database"}, "values": {"mean_charges_e": {"Ag": 0.84, "Au": 1.51, "F": -0.59}, "mean_basin_volumes_Å3": {"Ag": 17.9, "Au": 16.1, "F": 11.8}}, "ground_state": {"method": "r²SCAN+rVV10", "program": "our DFT code", "energy_above_hull_meV_per_atom": 42, "magnetic_order": "none"}, "notes_on_the_results": {"notes": ["The remaining notes are on the crystal's structure and ground state.", "The crystal lies 42 meV per atom above another structure of this formula, a measured one (COD 4331391) in space group I4/mcm."]}, "run_times": {"this_property": ["Our DFT code, r²SCAN+rVV10 single point with Bader charges (12 atoms, 240 k-points): 11 s on 16 vCPUs (AMD EPYC)."]}}